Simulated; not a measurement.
{"formula": "BaSrZn2O2Se2", "space_group": "P3m1", "property": "point defect", "of": {"defect": "Cr on Zn's site", "site": ["Zn", "1c", "2/3", "1/3", 0.7716]}, "method": {"name": "HSE06 supercell at one k-point, with the atoms held where r²SCAN left them after a search in PBEsol, and corrected for its size", "program": "VASP 6.6.1, with our DFT code for the band gap and the permittivities, and pydefect 0.10.1 for the correction", "known_error": "Twelve levels of V to Ni in five semiconductors, none an oxide or halide, lay 0.2 eV too near the valence band on average and up to 0.75."}, "notes": ["Where Cr has a partly filled d or f shell, its levels are less sure, since its structures and spins come from semilocal functionals, and a hybrid too can misplace such a shell.", "Only the nearest neighbours are listed, so longer bonds may be left out.", "The remaining notes are on the crystal's structure and ground state.", "The gap in r²SCAN is typically 20 to 30% too narrow, by our tests."], "caution": "Some of these results are doubtful; see the notes after them.", "structure": {"cell": {"a": 4.091, "c": 12.048}, "sites": [["Ba", "1a", 0, 0, 0], ["Sr", "1b", "1/3", "2/3", 0.4996], ["Zn", "1c", "2/3", "1/3", 0.2891], ["Zn", "1c", "2/3", "1/3", 0.7716], ["O", "1c", "2/3", "1/3", 0.4456], ["O", "1c", "2/3", "1/3", 0.9285], ["Se", "1a", 0, 0, 0.6974], ["Se", "1b", "1/3", "2/3", 0.2145]], "relaxed_in": "r²SCAN", "starting_structure": "a calculated one from the Open Quantum Materials Database"}, "values": {"host_band_gap_eV": 3.14, "stable_charges": [2, 1, 0, -1], "transition_levels": [{"charges": "+2/+1", "above_valence_band_eV": 0.46, "below_conduction_band_eV": 2.67}, {"charges": "+1/0", "above_valence_band_eV": 1.35, "below_conduction_band_eV": 1.79}, {"charges": "0/-1", "above_valence_band_eV": 3.08, "below_conduction_band_eV": 0.05}]}, "ground_state": {"method": "r²SCAN", "program": "our DFT code", "energy_above_hull_meV_per_atom": 24, "magnetic_order": "none"}, "notes_on_the_results": {"notes": ["Charges from +4 to −2 were calculated, in a supercell of 56 atoms whose images lie 10.8 Å apart. There, at one mean-value k-point, away from Γ, VASP relaxed 38 defect structures with PBEsol, and then, with r²SCAN, the best at each charge that the defect held. A relaxation stops, often at its first step in the second functional, once it is predicted to gain under 4 meV more in the first or 8 meV in the second, and that gain is counted. One that runs out of steps may have up to 50 meV left. The size correction (after Kumagai and Oba) uses a static permittivity of 9.0 to 11.9 by axis. Of two sites it is on the one that is lowest at a charge of +4, by 0.06 eV in PBEsol. Its other charges were started only there, and on another site its levels may differ.", "VASP then ran HSE06 on six of the defect's structures and on the perfect cell, with the atoms held. Those are the states that were stable in r²SCAN or might become so, with any other spin that lay lowest in PBEsol but that neither of the two could hold, and the hybrid hasn't tested any other charge. The valence-band top is the perfect cell's highest level, moved by r²SCAN's step from its k-point to the true top, and the gap of 3.1 eV is HSE06's by our DFT code.", "As the Fermi level rises through the gap, the defect's charge goes from +2 to +1, then 0, then −1. (+2/+1) lies 0.46 eV above the valence-band top and 2.67 eV below the conduction-band bottom. (+1/0) lies 1.35 eV above the valence-band top and 1.79 eV below the conduction-band bottom. (0/−1) lies 3.08 eV above the valence-band top and 0.05 eV below the conduction-band bottom.", "Counting from the valence-band top, the study from r²SCAN's energies, in the same gap, has (+2/+1) at 0.82 eV; (+1/0) at 1.59 eV; (0/−1) at 2.95 eV.", "At a charge of +2, with two unpaired electrons and 89% of the atoms' spin on one Cr, it has 1 O at 1.68 Å and 3 Se at 2.38 Å, where Zn had 1 O at 1.89 Å and 3 Se at 2.53 Å. At a charge of +1, with three unpaired electrons and 95% of the atoms' spin on one Cr, it has 1 O at 1.75 Å and 3 Se at 2.44 to 2.54 Å, where Zn had 1 O at 1.89 Å and 3 Se at 2.53 Å. At a charge of 0, with four unpaired electrons and 96% of the atoms' spin on one Cr, it has 1 O at 1.86 Å and 3 Se at 2.58 Å, where Zn had 1 O at 1.89 Å and 3 Se at 2.53 Å. At a charge of −1, with five unpaired electrons and 96% of the atoms' spin on one Cr, it has 1 O at 2.00 Å and 3 Se at 2.61 to 2.64 Å, where Zn had 1 O at 1.89 Å and 3 Se at 2.53 Å.", "In HSE06 some of the charge is in a band at a charge of +4 and −2, so those are left out.", "The level (0/−1) lies so near the conduction-band bottom that the charge −1 may not be stable. HSE06 often makes so wide a gap too narrow, by a few tenths of an eV or, in the widest, by over 2 eV, so levels may lie further from one edge or both than is given, and one just inside the true gap may be missed."]}, "run_times": {"this_property": ["Our DFT code, r²SCAN single point (8 atoms, 72 k-points): 9 s on 4 vCPUs (AMD EPYC).", "Our DFT code, HSE06 single point (8 atoms, 72 k-points): 26 s on 16 vCPUs (AMD EPYC).", "Our DFT code, r²SCAN single point with band energies (8 atoms, 144 k-points, bands at 4 k-points): 9 s on 4 vCPUs (AMD EPYC).", "Our DFT code, r²SCAN DFPT Γ-point phonons, permittivity and Born charges with their ground state (8 atoms, 144 k-points, further k-points of its own for the field's response): 45 s on 16 vCPUs (AMD EPYC).", "pydefect, finite-size charge corrections, 46 runs: 2 to 3 s each on 4 vCPUs, summing to 1.9 min.", "Its runs, timed or not, include those on the perfect crystal, and the semilocal search for the defect's structures."]}}